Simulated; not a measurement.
{"formula": "La2Cu4Ge3Si", "space_group": "P-4m2", "property": "band gap", "method": {"name": "HSE06, without phonons or spin–orbit coupling", "program": "dft", "known_error": "In our tests HSE06 closed several narrow gaps, of up to 0.3 eV, and an optical one of 0.75 eV. A zero can also be false where the real crystal has a lower symmetry."}, "values": {"band_gap_eV": 0.0}, "structure": {"cell": {"a": 4.231, "c": 9.959}, "sites": [["La", "2g", 0, 0.5, 0.2499], ["Cu", "1a", 0, 0, 0], ["Cu", "1b", 0.5, 0.5, 0], ["Cu", "2g", 0, 0.5, 0.6223], ["Ge", "1c", 0.5, 0.5, 0.5], ["Ge", "2g", 0, 0.5, 0.8703], ["Si", "1d", 0, 0, 0.5]], "relaxed_in": "r²SCAN", "starting_structure": "a calculated one from the Alexandria database"}, "ground_state": {"method": "r²SCAN", "program": "dft", "energy_above_hull_meV_per_atom": 45, "band_gap_eV": 0.0, "magnetic_order": "none"}, "run_times": {"this_property": ["HSE06 single point with band energies (10 atoms, 147 k-points, bands at 11 k-points): 56 s on 16 vCPUs (AMD EPYC)."]}}